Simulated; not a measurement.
{"material": "amorphous Zn₅₃In₃₄Al₁₃ oxide", "nominal_atomic_percent": {"Al": 5.82, "In": 15.21, "O": 55.26, "Zn": 23.71}, "how_its_cells_were_made": "The learned potential PET-MAD-S 1.6 cooled 6 melts of about 100 atoms (starting temperature 2700 to 3200 K) at 60 to 69 K/ps, with its pressure corrected to DFT's, to 45% of their starting temperature, and then to 300 K in a few ps. VASP, in r²SCAN+rVV10 without spin, then relaxed each glass's atoms and volume at 0 K. Springs kept the hot anions from pairing. So fast a quench leaves more disorder than a real glass has, and the composition may really crystallise or unmix.", "cell": "Number 5 of 6. One cell's values scatter about the glass's.", "atoms_in_the_cell": {"Al": 6, "In": 14, "O": 53, "Zn": 23}, "structure": {"method": "A learned potential's quench, last relaxed in r²SCAN+rVV10 by our DFT code.", "cubic_cell_side_angstrom": 10.714, "positions_angstrom": {"Al": [[3.39, 5.66, 3.23], [9.47, 6.94, 9.29], [1.87, 9.12, 8.57], [9.85, 6.67, 1.75], [7.79, 10.7, 5.73], [5.76, 9.99, 1.01]], "In": [[7.58, 1.89, 3.0], [6.91, 2.22, 10.22], [7.16, 7.41, 6.5], [6.63, 5.16, 8.51], [4.46, 0.36, 4.04], [8.17, 5.51, 4.4], [3.84, 3.31, 9.18], [1.85, 0.22, 0.91], [4.31, 2.36, 1.5], [4.43, 7.89, 9.06], [7.32, 8.79, 3.15], [9.11, 9.83, 10.64], [0.93, 5.52, 5.47], [10.58, 2.08, 5.56]], "O": [[5.63, 6.45, 10.01], [9.91, 8.65, 9.17], [7.84, 6.97, 8.54], [8.37, 2.56, 1.18], [6.95, 7.2, 4.36], [2.03, 6.56, 3.95], [2.38, 7.67, 9.5], [2.31, 5.9, 6.9], [3.88, 6.64, 1.83], [5.32, 3.66, 0.13], [3.14, 1.59, 10.6], [8.04, 0.5, 9.58], [2.85, 1.16, 2.68], [9.82, 1.97, 3.61], [1.0, 8.84, 7.09], [4.78, 9.4, 10.44], [4.32, 2.05, 5.53], [5.51, 2.06, 3.22], [0.47, 9.61, 4.22], [7.33, 9.08, 0.89], [3.27, 9.52, 4.83], [9.29, 5.28, 2.68], [4.44, 5.17, 4.56], [9.78, 3.75, 6.46], [5.13, 7.46, 7.09], [3.11, 4.1, 2.31], [10.57, 5.7, 8.81], [5.94, 10.34, 5.75], [9.32, 8.1, 2.7], [2.14, 9.11, 1.72], [5.47, 9.7, 2.72], [3.55, 9.64, 8.01], [1.41, 3.51, 4.83], [7.22, 5.31, 6.41], [7.88, 3.55, 8.86], [8.39, 8.99, 6.1], [9.83, 6.48, 5.36], [8.91, 6.79, 0.25], [1.49, 1.12, 6.43], [9.51, 0.43, 6.47], [0.76, 6.34, 1.2], [10.36, 0.2, 1.18], [8.06, 10.69, 3.89], [7.37, 3.58, 4.31], [10.3, 2.19, 9.09], [1.39, 10.51, 9.53], [7.37, 1.61, 6.53], [2.16, 3.1, 8.03], [2.84, 4.94, 10.17], [4.85, 4.51, 7.78], [5.92, 0.99, 0.87], [0.68, 2.99, 1.38], [5.25, 1.68, 8.74]], "Zn": [[4.5, 5.4, 0.55], [4.14, 0.25, 9.44], [9.91, 3.98, 8.42], [4.46, 9.12, 6.29], [10.1, 0.03, 3.14], [7.12, 7.38, 10.66], [1.63, 10.08, 5.75], [5.49, 1.34, 6.9], [1.81, 5.78, 8.73], [1.59, 4.62, 0.88], [7.84, 3.45, 6.32], [10.05, 2.0, 0.25], [4.15, 5.69, 6.4], [2.13, 8.49, 3.52], [2.32, 7.45, 0.82], [8.79, 1.37, 8.06], [9.81, 3.53, 2.37], [1.3, 1.43, 8.46], [2.69, 2.74, 6.23], [5.34, 3.51, 4.55], [10.01, 8.18, 4.59], [9.91, 9.37, 7.3], [1.82, 2.78, 3.09]]}}, "density": {"method": "The volume that VASP's r²SCAN+rVV10 gave after the learned potential's quench.", "known_error": "It was 4% from the measured density (root mean square) in 45 oxide glasses and dense films.", "g_per_cm3": 5.56}, "thermal_conductivity": {"method": "Calculated by the harmonic theory of Allen and Feldman, in r²SCAN+rVV10 without spin, by our plane-wave PAW DFT code. That relaxed the cell's atoms again at its volume, to 0.003 eV/Å, and found its force constants by perturbation theory, at 500 eV and Γ. They were interpolated to 4×4×4 wavevectors, with the long-ranged forces of the Born charges. A mode's diffusivity sums its couplings to the others by the heat flux, and we gave that sum's delta function a Gaussian's standard deviation of 1.1 meV, which is four spacings of the lower half of the modes. The modes have Bose–Einstein statistics, and the structure is frozen at every temperature. Anharmonicity, the long free paths of sound waves, any electrons' heat and a film's interfaces are left out.", "known_error": "It usually reads low, and it failed its check on films. For about 55 bulk oxide glasses at room temperature, it gave a median 0.8 of the measured value, and 0.65 to 1.1 for eight in ten. About a quarter of those were measured as diffusivities, which we multiplied by our own heat capacities. For 19 oxide and nitride films the median was 0.8 too, but that range was 0.5 to 1.6, and it predicted the changes between one laboratory's films no better than assuming none. In–Zn and In–Ga–Zn oxides read 0.45 to 0.75, and no oxide of Hf or Zr could be checked. Other temperatures are nearly unchecked, and the cold values can be much lower still, as Si₃N₄'s was at 100 K.", "at_300_k_w_per_m_k": 0.685, "along_x_y_and_z_at_300_k_w_per_m_k": [0.662, 0.673, 0.719], "by_temperature_w_per_m_k": {"100 K": 0.409, "150 K": 0.52, "200 K": 0.596, "250 K": 0.649, "300 K": 0.685, "400 K": 0.729, "500 K": 0.752, "600 K": 0.766}}, "dielectric_response": {"method": "Perturbation theory in r²SCAN+rVV10 by our DFT code, on a shifted 2×2×2 mesh, with the ions' part from the harmonic modes at Γ. One soft mode can dominate that part in a cell.", "known_error": "These weren't themselves checked against measurements. In 356 oxide cells both constants were a median 2% above those of a method in VASP, whose static constant erred by about 25% against measured oxides. That one was 1.6 to 1.8 times too high for five of nine films with much La or Zr, and only 0.4 to 0.6 of the four highest measured constants, those of Nb₂O₅, SrTa₂O₆, LaLuO₃ and a bismuth borate.", "electronic_dielectric_constant": 4.0, "static_dielectric_constant": 12.7, "mean_born_charges_e": {"Al": 2.69, "In": 3.15, "O": -2.03, "Zn": 2.06}}, "run_times": ["r²SCAN+rVV10 relaxation, perturbation theory with a field and Allen–Feldman sums in our DFT code (96 atoms): 552 s on 16 vCPUs (AMD EPYC)."]}